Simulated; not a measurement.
{"formula": "PbS", "space_group": "I4/mmm", "property": "large polarons", "method": {"name": "r²SCAN+rVV10, by Fröhlich's model and Feynman's solution of it, from the band masses, the Born charges and the vibrations at Γ, with the response to a field in r²SCAN", "program": "dft", "known_error": "In our tests on six simple semiconductors and halides, the electrons' coupling lay within 20% of the value that follows from measurements in five (listed by Devreese, arXiv:cond-mat/0004497) and was half of it in CuCl (whose measured phonon we took from memory), and holes, edges of d or f bands and compounds of Pb, Bi or Po weren't tested."}, "notes": ["Spin–orbit coupling is left out. Where an edge is made of the levels of Pb, other than s levels, it can change that carrier's mass severalfold, and the other values change with the mass.", "Masses are in electron masses, at the polar phonons' energy from each band edge, and α is the Fröhlich coupling. The model leaves out short-range forces, which can trap a carrier whatever its α.", "Here k is in the reciprocal vectors of the cell that is given.", "The remaining notes are on the crystal's structure and ground state.", "With spin–orbit coupling a gap in r²SCAN+rVV10 is usually too narrow, so it needn't be nearer the real one than the gap without."], "caution": "Some of these results are doubtful; see the notes after them.", "structure": {"cell": {"a": 4.184, "c": 13.014}, "sites": [["Pb", "4e", 0, 0, 0.1404], ["S", "4e", 0, 0, 0.3455]], "relaxed_in": "r²SCAN+rVV10", "starting_structure": "a calculated one from the Alexandria database"}, "values": {"electron_frohlich_coupling": 1.36, "electron_polaron_binding_meV": 37, "electron_polaron_mass_m_e": 0.46, "hole_frohlich_coupling": 1.17, "hole_polaron_binding_meV": 29, "hole_polaron_mass_m_e": 0.31, "mean_longitudinal_polar_phonon_meV": 25}, "ground_state": {"method": "r²SCAN+rVV10", "program": "dft", "energy_above_hull_meV_per_atom": 78, "magnetic_order": "none"}, "notes_on_the_results": {"notes": ["ε∞ is 10.13 and ε₀ is 153, and 1/ε∞ − 1/ε₀, as a mean over directions, is 0.0908. The longitudinal polar modes that screen most lie between 17 and 32 meV.", "Electrons, at the zone-boundary point k = (0, 0, 1): the conductivity mass is 0.30, and α uses ⟨√m⟩² = 0.46. Summed over the polar modes, α is 1.36, and with a mean phonon of 27 meV the length √(ħ/2mω) is 17.6 Å. The polaron is bound by 36.8 meV, and its mass is 0.46. With the band's anisotropy, the coupling is taken to add to the polaron's mass as α = 2.23 would in a round band. By direction and band, the masses run from about 0.11 to 1.4 or more, so one mass stands for them only roughly.", "Holes, at a point near k = (0.41, 0, 1): the conductivity mass is 0.25, and α uses ⟨√m⟩² = 0.28. Summed over the polar modes, α is 1.17, and with a mean phonon of 24 meV the length √(ħ/2mω) is 23.7 Å. The polaron is bound by 28.8 meV, and its mass is 0.31. With the band's anisotropy, the coupling is taken to add to the polaron's mass as α = 1.31 would in a round band. By direction and band, the masses run from about 0.14 to 0.83 or more, so one mass stands for them only roughly.", "With so narrow a calculated gap, ε∞ and a light band's mass can be far off, and the polarons' values with them.", "The remaining notes are on the crystal's structure and ground state.", "The crystal lies 78 meV per atom above another structure of this formula, a measured one (COD 9013402) in space group Fm-3m.", "Spin–orbit coupling narrows the gap in r²SCAN+rVV10 little, if at all. In our tests on such compounds of Pb, Bi or Po, that gap was typically 20 to 30% narrower than HSE06's, which may itself be too wide."]}, "run_times": {"this_property": ["r²SCAN+rVV10 finite-difference Γ-point phonons with their ground state (4 atoms, 147 k-points): 17 s on 16 vCPUs (Intel Xeon).", "r²SCAN DFPT permittivity and Born charges with their ground state (4 atoms, 147 k-points, 1,176-point k-mesh for the density and further k-points of its own for the field's response): 82 s on 4 vCPUs (Intel Xeon).", "r²SCAN+rVV10 single point with band energies, 4 runs (4 atoms, 243 k-points): from 8 s (bands at 1 k-point) to 14 s (bands at 99 k-points) on 4 vCPUs (Intel Xeon), summing to 44 s.", "Together these used 13 vCPU-minutes."]}}